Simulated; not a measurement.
{"formula": "La2Co2Si", "space_group": "R-3m", "property": "magnetic moments under pressure", "method": {"name": "r²SCAN+rVV10, from cells of slightly less and more volume with the shape and atoms relaxed, at 0 K", "program": "dft", "known_error": "In our tests of r²SCAN on three strongly magnetic metals, the net moment's fall with pressure was within 12% of the measured one in two of them, but three times too small in YFe₂, and in 29 crystals whose d ln m/d ln V was 1 or more, another meta-GGA found no magnetic order in half, and typically differed by a factor of two in the rest."}, "notes": ["The remaining notes are on the crystal's structure and ground state.", "r²SCAN puts the magnetic metals Cr, Fe and Co too low in energy beside many of their compounds, so one that has been made can seem unstable, most of all where that element is among its competing phases."], "caution": "Some of these results are doubtful; see the notes after them.", "structure": {"cell": {"a": 3.934, "c": 25.15}, "sites": [["La", "6c", 0, 0, 0.4251], ["Co", "6c", 0, 0, 0.311], ["Si", "3a", 0, 0, 0]], "relaxed_in": "r²SCAN+rVV10", "starting_structure": "a calculated one from the Alexandria database"}, "values": {"log_moment_slope_with_log_volume": null, "hydrostatic_bulk_modulus_GPa": 38.4}, "ground_state": {"method": "r²SCAN+rVV10", "program": "dft", "energy_above_hull_meV_per_atom": 100, "magnetic_order": "antiferromagnetic", "kind_of_order_is_decided_in_this_method": false}, "notes_on_the_results": {"notes": ["With 2% less and more volume (steps of 0.02 in ln V), and the shape and atoms relaxed, in the same magnetic order, the pressure changes by +0.81 and −0.73 GPa, which is a bulk modulus of 38.4 GPa. Each 1% of volume changes a by 0.20% and c by 0.59%.", "The integral of the spin density's size, which is 0.23 μB per atom, changes by +0.48% when squeezed and by −1.59% when stretched. Those make no single slope, as where the spin state changes. The squeezed side alone gives a d ln m/d ln V of −0.24 and the stretched side −0.79, and neither counts as a result.", "In this method a strain lowers the structure's energy, so it is mechanically unstable, and these results are for it with its symmetry kept.", "The remaining notes are on the crystal's structure and ground state.", "The crystal's strongest bonds, judged by their lengths, formed layers before its relaxation, and now form a three-dimensional network.", "Learned potentials relaxed some other structures of this formula and put them higher, and DFT didn't calculate them, so one may still be lower.", "The magnetic order is undecided, since the lowest states are too close to rank with confidence. DFT often gives a metal weak moments that the real one lacks, so this one's may not be real."]}, "run_times": {"this_property": ["r²SCAN+rVV10 relaxation in a fixed cell, 5 runs (10 atoms, 400 k-points, spin-polarised): from 19 s (1 step) to 43 s (4 steps) on 16 vCPUs (AMD EPYC), summing to 2.4 min."]}}